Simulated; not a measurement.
{"formula": "Cs3BiO3", "space_group": "P2_13", "property": "effective masses", "method": {"name": "r²SCAN+rVV10 without spin–orbit coupling or phonons, as the bare bands' conductivity masses, averaged over each edge's carriers at 300 K", "program": "The DFT code and BoltzTraP2 26.3.1", "known_error": "We have no test on bands as narrow as its holes', whose masses depend strongly on the functional, and whose real carriers often hop as small polarons, while in our tests the electrons' masses of 12 semiconductors were 8% off HSE06's."}, "notes": ["The distance to the next band is the least at one k-point, among the states within 0.1 eV of the edge.", "Spin–orbit coupling on its heavy atoms can change the masses markedly.", "The remaining notes are on the crystal's structure and ground state.", "Without spin–orbit coupling, a wide gap in r²SCAN+rVV10 of an oxide of Bi is typically within about 10% of the measured edge of absorption."], "caution": "The crystal's structure or ground state is in some doubt; see the notes after the results.", "values": {"electron_mass_mₑ": 1.8, "electron_density_of_states_mass_mₑ": 6.3, "effective_density_of_conduction_states_at_300_K_per_cm3": 4e+20, "conduction_bottom_at": "M", "distance_to_the_next_conduction_band_eV": 0.0, "hole_mass_mₑ": 9.9, "hole_density_of_states_mass_mₑ": 15, "effective_density_of_valence_states_at_300_K_per_cm3": 1.5e+21, "valence_top_at": "R", "distance_to_the_next_valence_band_eV": 0.0}, "structure": {"cell": {"a": 9.126}, "sites": [["Cs", "4a", 0.0289, 0.0289, 0.0289], ["Cs", "4a", 0.532, 0.532, 0.532], ["Cs", "4a", 0.7716, 0.7716, 0.7716], ["Bi", "4a", 0.2607, 0.2607, 0.2607], ["O", "12b", 0.0385, 0.255, 0.2979]], "relaxed_in": "r²SCAN+rVV10", "starting_structure": "a calculated one from the Materials Project"}, "ground_state": {"method": "r²SCAN+rVV10", "program": "dft", "energy_above_hull_meV_per_atom": 0, "magnetic_order": "none"}, "notes_on_the_results": {"notes": ["Two bands meet at the conduction bottom.", "Four bands meet at the valence top.", "The remaining notes are on the crystal's structure and ground state.", "Learned potentials relaxed some other structures of this formula and put them higher, and DFT didn't calculate them, so one may still be lower."]}, "run_times": {"this_property": ["r²SCAN+rVV10 single point with band energies, 6 runs (28 atoms, 3×3×3 k-mesh): from 21 s (bands at 11 k-points) to 3.1 min (bands at 320 k-points) on 16 vCPUs, summing to 13 min.", "r²SCAN+rVV10 single point with band energies (28 atoms, 3×3×3 k-mesh, bands at 1 k-point): 45 s on 4 vCPUs (AMD EPYC).", "BoltzTraP2, band interpolation and Boltzmann transport (28 atoms, 20 bands, 423 irreducible k-points): 13 s on 4 vCPUs (AMD EPYC).", "Together these used 3.4 vCPU-hours."]}}